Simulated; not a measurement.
{"formula": "MgV3Ru4", "space_group": "P4/mmm", "property": "Mössbauer parameters", "of": {"nucleus": "99Ru"}, "method": {"name": "r²SCAN", "program": "dft", "known_error": "In our tests its isomer shifts missed 11 measured ones by 0.06 mm/s on average, of a range of 1.9."}, "notes": ["The parameters are for atoms at rest. Velocities are for the γ ray of 89.4 keV. The coupling is eQVzz, for the excited level's tabulated quadrupole moment Q of +231 mb (Stone, IAEA, INDC(NDS)-0833, 2021). A site's number counts its element's sites in the structure's order.", "The hyperfine field rests on the calculated magnetic order, leaves out its orbital and dipolar parts, which can be as large, and isn't given as a value. In our tests on two oxides, with parallel spins, it was 0.9 and 2.9 times the measured one.", "The isomer shift is against Ru metal, from the density at the nucleus by a straight line that is fitted to the measured shifts of 11 sites. Four of those are complex ions, which we calculated in salts of our own choice. We haven't compared this nucleus's calculated couplings with measured ones.", "The gradients are those of the magnetic state, whose order, uneven filling of the orbitals or slight distortion can give a site a gradient or an asymmetry that the structure's symmetry forbids."], "caution": "The crystal's structure or ground state is in some doubt; see the notes after the results.", "values": {"sites": {"Ru1": {"isomer_shift_mm_per_s": -0.05, "quadrupole_coupling_mm_per_s": 0.08, "Vzz_1e21_V_per_m2": 1.07, "asymmetry": 0, "Vzz_axis": "along c", "contact_hyperfine_field_T": null}, "Ru2": {"isomer_shift_mm_per_s": 0.06, "quadrupole_coupling_mm_per_s": -0.15, "Vzz_1e21_V_per_m2": -1.87, "asymmetry": 0, "Vzz_axis": "along c", "contact_hyperfine_field_T": null}}, "mean_isomer_shift_mm_per_s": 0.0}, "structure": {"cell": {"a": 2.995, "c": 12.28}, "sites": [["Mg", "1a", 0, 0, 0], ["V", "1b", 0, 0, 0.5], ["V", "2g", 0, 0, 0.2498], ["Ru", "2h", 0.5, 0.5, 0.1438], ["Ru", "2h", 0.5, 0.5, 0.3801]], "relaxed_in": "r²SCAN", "starting_structure": "a guess, made by putting other elements into another crystal's structure, and relaxing or resizing it with learned potentials"}, "ground_state": {"method": "r²SCAN", "program": "dft", "energy_above_hull_meV_per_atom": 4, "magnetic_order": "ferromagnetic", "kind_of_order_is_decided_in_this_method": false}, "notes_on_the_results": {"notes": ["At Ru1 the calculation gives a contact hyperfine field of −0.3 T, counted as positive along the crystal's net spin moment.", "At Ru2 the calculation gives a contact hyperfine field of −2.4 T, counted as positive along the crystal's net spin moment.", "By Löwdin's projections, Ru1's d orbitals hold 7.56 electrons, and dxy + dx²−y² − (dxz + dyz)/2 − dz² is −0.08, with z along the axis of Vzz; Ru2's d orbitals hold 7.35 electrons, and dxy + dx²−y² − (dxz + dyz)/2 − dz² is +0.01, with z along the axis of Vzz. These counts move charge from anions to cations, so they compare only between sites with like neighbours, and to about 0.03 electron. A positive imbalance makes Vzz more positive, but uneven p orbitals, which aren't counted, often outweigh it.", "The remaining notes are on the crystal's structure and ground state.", "The magnetic order is undecided, since the lowest states are too close to rank with confidence. DFT often gives a metal weak moments that the real one lacks, so this one's may not be real."]}, "run_times": {"this_property": ["r²SCAN single point with electric field gradients, 2 runs (8 atoms, spin-polarised): 39 s (1,734 k-points) and 71 s (3,610 k-points) on 16 vCPUs (AMD EPYC).", "r²SCAN single point (8 atoms, 784 k-points, spin-polarised): 86 s on 4 vCPUs (AMD EPYC).", "Together these used 35 vCPU-minutes."]}}